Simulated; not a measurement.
{"formula": "InGa7O12", "space_group": "P-1", "property": "Bader charges", "method": {"name": "r²SCAN, with Bader's analysis of the density", "program": "our DFT code", "known_error": "In our tests on over 100 crystals, our DFT code's and VASP's mean charges of an element differed by 0.01 e in the median, and by about 0.3 e at most, in perchlorates, where our DFT code's match a calculation with all the electrons."}, "notes": ["Sites are numbered by element in the order of the structure's list, and are given only where an element's atoms differ by 0.05 e or more.", "A Bader charge is not an oxidation state: in a salt it's usually smaller, and in an alloy it also counts how the atoms share the space.", "Our own script averages the atoms' charges, and gives any maximum of the density on a bond between two like atoms of a non-metal or metalloid to those atoms.", "The remaining notes are on the crystal's structure and ground state.", "The gap in r²SCAN is typically 20 to 30% too narrow, by our tests."], "values": {"mean_charges_e": {"In": 2.0, "Ga": 1.98, "O": -1.32}, "charges_of_unlike_sites_e": {"Ga1": 1.95, "Ga2": 1.94, "Ga3": 2.02, "Ga4": 2.02, "Ga5": 1.95, "Ga6": 1.94, "Ga7": 2.02}, "mean_basin_volumes_Å3": {"In": 11.2, "Ga": 7.9, "O": 12.6}}, "structure": {"cell": {"a": 7.648, "b": 7.747, "c": 8.508, "alpha": 72.23, "beta": 75.52, "gamma": 67.08}, "sites": [["In", "2i", 0.0227, 0.2895, 0.2882], ["Ga", "2i", 0.0923, 0.0959, 0.7071], ["Ga", "2i", 0.1645, 0.6662, 0.0469], ["Ga", "2i", 0.2274, 0.4593, 0.4589], ["Ga", "2i", 0.2801, 0.0402, 0.0355], ["Ga", "2i", 0.3498, 0.8414, 0.4509], ["Ga", "2i", 0.4175, 0.4071, 0.7948], ["Ga", "2i", 0.4774, 0.2107, 0.2099], ["O", "2i", 0.0352, 0.3173, 0.536], ["O", "2i", 0.0561, 0.2724, 0.0384], ["O", "2i", 0.1259, 0.8711, 0.1334], ["O", "2i", 0.1369, 0.8988, 0.6093], ["O", "2i", 0.2163, 0.4606, 0.6877], ["O", "2i", 0.2259, 0.4456, 0.2201], ["O", "2i", 0.3023, 0.0197, 0.8104], ["O", "2i", 0.3021, 0.0537, 0.2687], ["O", "2i", 0.3708, 0.6182, 0.8786], ["O", "2i", 0.3724, 0.6361, 0.3702], ["O", "2i", 0.4452, 0.2248, 0.4411], ["O", "2i", 0.4649, 0.1912, 0.973]], "relaxed_in": "r²SCAN", "starting_structure": "an ordered model of a disordered alloy, made by putting other elements into a structure from the Materials Project or the Crystallography Open Database and relaxing it with the learned potential PET-OMat"}, "ground_state": {"method": "r²SCAN", "program": "our DFT code", "energy_above_hull_meV_per_atom": 7, "magnetic_order": "none"}, "run_times": {"this_property": ["Our DFT code, r²SCAN single point with Bader charges (40 atoms, 100 k-points): 35 s on 16 vCPUs (AMD EPYC)."]}}